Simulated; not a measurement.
{"formula": "Tl5PaSe5", "space_group": "C2/m", "property": "Bader charges", "method": {"name": "r²SCAN+rVV10, with Bader's analysis of the density", "program": "our DFT code", "known_error": "In our tests on over 100 crystals, our DFT code's and VASP's mean charges of an element differed by 0.01 e in the median, and by about 0.3 e at most, in perchlorates, where our DFT code's match a calculation with all the electrons."}, "notes": ["Sites are numbered by element in the order of the structure's list, and are given only where an element's atoms differ by 0.05 e or more.", "A Bader charge is not an oxidation state: in a salt it's usually smaller, and in an alloy it also counts how the atoms share the space.", "Our own script averages the atoms' charges, and gives any maximum of the density on a bond between two like atoms of a non-metal or metalloid to those atoms.", "The values leave out spin–orbit coupling.", "The remaining notes are on the crystal's structure and ground state.", "Few compounds of Pa have been made, so a missing competing phase is likelier than usual.", "Without spin–orbit coupling, a narrow gap in r²SCAN+rVV10 of a compound of Sb, Te, Hg or Tl can be too wide as well as too narrow.", "With spin–orbit coupling a gap in r²SCAN+rVV10 is usually too narrow, so it needn't be nearer the real one than the gap without."], "structure": {"cell": {"a": 14, "b": 6, "c": 9.122, "beta": 113.51}, "sites": [["Tl", "2a", 0, 0, 0], ["Tl", "4i", 0.2976, 0, 0.1908], ["Tl", "4i", 0.3548, 0, 0.7101], ["Pa", "2c", 0, 0, 0.5], ["Se", "2d", 0, 0.5, 0.5], ["Se", "4i", 0.1415, 0, 0.8059], ["Se", "4i", 0.1596, 0, 0.3975]], "relaxed_in": "r²SCAN+rVV10", "starting_structure": "a calculated one from the Open Quantum Materials Database"}, "values": {"mean_charges_e": {"Tl": 0.52, "Pa": 2.13, "Se": -0.94}, "charges_of_unlike_sites_e": {"Tl1": 0.55, "Tl2": 0.52, "Tl3": 0.5, "Se1": -1.02, "Se2": -0.93, "Se3": -0.92}, "mean_basin_volumes_Å3": {"Tl": 33.7, "Pa": 20.7, "Se": 32.4}}, "ground_state": {"method": "r²SCAN+rVV10", "program": "our DFT code", "energy_above_hull_meV_per_atom": 33, "magnetic_order": "none"}, "run_times": {"this_property": ["Our DFT code, r²SCAN+rVV10 single point with Bader charges (11 atoms, 108 k-points): 18 s on 16 vCPUs (Intel Xeon)."]}}